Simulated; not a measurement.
{"property": "core-level binding energies and their shifts (XPS)", "surface": "amorphous SiO₂ with 4.1 OH per nm²", "species": "What this step leaves on the surface.", "step": "First ligand exchange, on amorphous SiO₂ with 4.1 OH per nm²: SiMe₃(OMe) binds at O–H and loses Me as CH₄", "equation": "O–H* + SiMe₃(OMe) → O–SiMe₂(OMe)* + CH₄", "notation": "A star marks what is bound to the surface. Me is methyl and OMe is methoxo.", "molecules": ["SiMe₃(OMe), methoxytrimethylsilane", "CH₄, methane"], "structure_from": "r²SCAN+rVV10 in our DFT code relaxed it, after a search with a learned potential. In that functional the step's energy is -2.09 eV, where a negative one is downhill. That doesn't show that the step occurs, and the product may have lower forms.", "series": ["Core levels after a step on several surfaces: SiMe₃(OMe) binds at X–H and loses Me as CH₄, changing the surface", "Core levels after a step on amorphous SiO₂ with 4.1 OH per nm²: a precursor of Si binds at O–H and loses Me as CH₄, changing the rest of the precursor", "Core levels after a step on amorphous SiO₂ with 4.1 OH per nm²: SiMe₃(OMe) binds at O–H and loses L as HL, changing which ligand L reacts"], "slab": "The slab was cut from a glass that the learned potential PET-MAD-S 1.6 quenched from the melt, and that r²SCAN+rVV10 relaxed to zero stress. Its lower part is held, and the cut bonds there are capped with H or OH. That potential chose which silanols to condense, and annealed the top, and r²SCAN+rVV10 then chose among several forms. Here its cell has 61 O, 30 Si, 20 H and 3 C in all, on 1.45 nm², which makes 0.69 of the added species per nm². This is one patch of 1.5 nm² of one glass, whose sites differ from each other and from other patches'. It has strained small rings, and hollows about 5 Å deep. The clean face is metastable, as a rearranged form of a slab of 101 atoms lies about 1.6 eV lower in r²SCAN+rVV10.", "definition": "A binding energy is the energy that takes one electron out of that atom's core shell, with the other electrons relaxed and the nuclei held, as in the main line of an X-ray photoelectron spectrum (XPS). It counts from the clean face's vacuum level, with the substrate's own lines held where they are on the clean face, as spectra are aligned in practice. A measured spectrum counts from the sample's Fermi level, and so lies several eV lower, so it's the distances between the lines here, the substrate's included, that compare with one. A shift is this line less the other, so that a positive one is a higher binding energy. Its initial-state part is the change in the depth of the shell's Kohn–Sham level without a hole, and its final-state part is the rest, which is negative where the hole is better screened. Satellites, multiplets and vibrations are left out.", "method": "Plane-wave PAW DFT in VASP 6.6.1, in r²SCAN, HSE06 and PBEsol, all on that one structure, with a cutoff of 450 eV, real-space projectors, Gaussian smearing of 0.05 eV, the Γ point, and the Coulomb kernel cut off across the vacuum. The PAW files are O, Si_GW, H and C. Each energy is the difference of two self-consistent total energies, with and without the hole (ΔSCF). The hole is spherical and has no spin, and the rest of the core is frozen. The runs have no spin. The electron leaves the slab. Our own classical correction turns the thin slab, with a hole in every cell, into a thick solid with one hole. It treats the hole as a charge in a layered dielectric (after Komsa and Pasquarello, Phys. Rev. Lett. 110, 095505, 2013), whose permittivity is the slab's own answer to a field in r²SCAN. With a hole the bands' fillings are held, with few or no empty bands, so VASP's warnings of too few bands and of their order are expected. The energy is minimised until a step gains under 3 meV, or for at most 16 steps (twice, if those still gain over 30), in PBEsol from the ground state's orbitals, and then in each other functional from the last one's. That aims at the state which grows out of the ground state, though where the hole pulls an empty level down, electrons can drift into it. Charges are Bader's, from critic2, and count the hole's own. They're only a rough guide to a shift, since a hole makes its atom's basin swell, and the border between two atoms of one element moves easily. So a species' gain of Bader electrons overstates what the hole draws from the slab, most of all where its atom is bonded to the surface. A bond here is a distance within about 0.4 Å of the sum of two covalent radii. For H that is 0.3 Å, so a line's fragment may be named without an H that bridges to the surface.", "scale": "The calculation gives only differences, so each functional is made to match one measured line of each element, which no shift depends on: Si 2p3/2 at 107.1 eV in SiH4 gas (our estimate from the 107.3 eV that Ozaki et al., 2016 give for Si 2p, which we take for the doublet's centre); O 1s at 539.9 eV in H2O gas (as given by Ozaki et al., 2016); C 1s at 290.84 eV in CH4 gas (as given by Wang and Chong, 2025).", "known_errors": "Our lab check was on OH, water and small molecules on oxides, half of them on TiO₂. r²SCAN missed 14 measured shifts between two lines of one element in one sample by 0.30 eV on average, or 11% of their mean size (HSE06 by 0.31 eV and PBEsol by 0.29 eV), and by 1.1 at most, and had the right sign in 14 of the 14 of 0.2 eV or more. It missed 4 distances between lines of unlike elements by 0.34 eV on average, or 0.16% (HSE06 by 0.26 eV and PBEsol by 0.53 eV), and by 0.5 at most. That met our own marks. It had no case like this one, with such a species on this sort of substrate, so these values' errors may be larger. On the molecules by which we chose the PAW files, r²SCAN's shifts differed on average from those of all-electron PySCF, whose whole core relaxes, by 0.18 eV for Si (7%; 6 molecules; 0.11 eV in the final-state part alone), 0.03 eV for O (2%; 8 molecules; 0.05 eV in the final-state part alone) and 0.05 eV for C (1%; 10 molecules; 0.03 eV in the final-state part alone). In tests on a few insulators and semiconductors, a line moved by 0.03 eV on average and 0.16 at most with the holes twice as far apart, at the same coverage (21 holes, in PBEsol); by 0.03 eV on average and 0.10 at most with a thicker slab (9 holes, in PBEsol); by 0.01 eV on average and 0.08 at most with a finer k-mesh (15 holes, in PBEsol); by 0.03 eV on average and 0.13 at most with a cutoff of 600 eV and exact projectors (9 holes, in r²SCAN). Between our thin slabs of one compound, the distance of the substrate's own lines from each other varies by up to about 0.4 eV (0.7 in SrTiO₃). No shift of a surface species from a free molecule was checked against measurements, and such a one also has the error of the face's vacuum level. The lines are for this coverage, and include the field of the species in the other cells. In three PBEsol tests outside metals, a quarter of the coverage moved a line by 0.14 to 0.37 eV, or 14 to 27% of the species' change to the vacuum level. A line also depends on its structure: bonds 0.02 Å shorter moved one molecule's Hf 4f by 0.22 eV.", "substrate": {"about": "Its own lines are of a hole on one atom near the clean slab's middle, which is only 5 Å under its outermost atoms, moved by their initial-state shifts to the mean of that element's atoms there.", "binding_energy_eV": {"Si 2p3/2": {"r²SCAN": 108.86, "HSE06": 108.91, "PBEsol": 108.59}, "O 1s": {"r²SCAN": 538.2, "HSE06": 538.17, "PBEsol": 538.16}}, "standard_deviation_of_those_atoms'_levels_in_r²SCAN_eV": {"Si": 0.18, "O": 0.16}, "electronic_permittivity_in_the_slab's_middle_in_r²SCAN": 2.3, "change_of_the_vacuum_level_from_the_clean_face's_in_r²SCAN_eV": -0.19}, "lines": [{"line": "Si 2p3/2", "atom": "Si1", "which_is": "Si in C3H9OSi, bonded to O and 2 C, and to O of the surface", "atoms_like_it_with_itself": 1, "bond_lengths_ang": {"O": [1.67], "C": [1.84, 1.85], "surface O": [1.64]}, "height_over_the_clean_face's_outermost_heavy_atom_ang": 0.8, "binding_energy_eV": {"r²SCAN": 107.37, "HSE06": 107.4, "PBEsol": 107.26}, "shifts": [{"from": "the substrate's own line", "eV": {"r²SCAN": -1.49, "HSE06": -1.51, "PBEsol": -1.33}, "initial-state_part_in_r²SCAN_eV": -1.47, "final-state_part_in_r²SCAN_eV": -0.02}, {"from": "free SiMe3(OMe)'s Si bonded to O and 3 C", "eV": {"r²SCAN": 1.05, "HSE06": 1.06, "PBEsol": 0.96}, "initial-state_part_in_r²SCAN_eV": 1.52, "final-state_part_in_r²SCAN_eV": -0.47}], "in_r²SCAN": {"bader_charge_without_and_with_the_hole_e": [3.0, 2.6], "species'_gain_of_bader_electrons_with_the_hole": 0.21, "correction_for_the_hole's_images_already_included_eV": 2.45}}, {"line": "O 1s", "atom": "O2", "which_is": "O in C3H9OSi, bonded to C and Si", "atoms_like_it_with_itself": 1, "bond_lengths_ang": {"C": [1.43], "Si": [1.67]}, "hydrogen_bonds": ["accepted from O, 1.66 Å from the H"], "height_over_the_clean_face's_outermost_heavy_atom_ang": 0.1, "binding_energy_eV": {"r²SCAN": 538.26, "HSE06": 538.24, "PBEsol": 538.33}, "shifts": [{"from": "the substrate's own line", "eV": {"r²SCAN": 0.06, "HSE06": 0.07, "PBEsol": 0.17}, "initial-state_part_in_r²SCAN_eV": 0.01, "final-state_part_in_r²SCAN_eV": 0.05}, {"from": "free SiMe3(OMe)'s O bonded to C and Si", "eV": {"r²SCAN": 0.68, "HSE06": 0.69, "PBEsol": 0.65}, "initial-state_part_in_r²SCAN_eV": 1.45, "final-state_part_in_r²SCAN_eV": -0.77}], "in_r²SCAN": {"bader_charge_without_and_with_the_hole_e": [-1.39, -0.79], "species'_gain_of_bader_electrons_with_the_hole": 0.11, "correction_for_the_hole's_images_already_included_eV": 2.38}}, {"line": "C 1s", "atom": "C3", "which_is": "C in C3H9OSi, bonded to 3 H and O", "atoms_like_it_with_itself": 1, "bond_lengths_ang": {"H": [1.09, 1.09, 1.09], "O": [1.43]}, "height_over_the_clean_face's_outermost_heavy_atom_ang": -0.5, "binding_energy_eV": {"r²SCAN": 292.2, "HSE06": 292.23, "PBEsol": 292.09}, "shifts": [{"from": "free SiMe3(OMe)'s C bonded to 3 H and O", "eV": {"r²SCAN": 0.07, "HSE06": 0.09, "PBEsol": 0.01}, "initial-state_part_in_r²SCAN_eV": 0.83, "final-state_part_in_r²SCAN_eV": -0.76}], "in_r²SCAN": {"bader_charge_without_and_with_the_hole_e": [0.55, -0.58], "species'_gain_of_bader_electrons_with_the_hole": 0.07, "correction_for_the_hole's_images_already_included_eV": 2.34}}, {"line": "C 1s", "atom": "C4", "which_is": "C in C3H9OSi, bonded to 3 H and Si", "atoms_like_it_with_itself": 2, "bond_lengths_ang": {"H": [1.09, 1.09, 1.09], "Si": [1.84]}, "height_over_the_clean_face's_outermost_heavy_atom_ang": 1.7, "binding_energy_eV": {"r²SCAN": 289.89, "HSE06": 289.93, "PBEsol": 289.92}, "shifts": [{"from": "free SiMe3(OMe)'s C bonded to 3 H and Si", "eV": {"r²SCAN": 0.08, "HSE06": 0.09, "PBEsol": 0.05}, "initial-state_part_in_r²SCAN_eV": 0.66, "final-state_part_in_r²SCAN_eV": -0.58}], "in_r²SCAN": {"bader_charge_without_and_with_the_hole_e": [-0.78, -1.41], "species'_gain_of_bader_electrons_with_the_hole": 0.08, "range_of_the_like_atoms'_initial-state_shifts_from_this_one_eV": [0.0, 0.08], "correction_for_the_hole's_images_already_included_eV": 2.52}}, {"line": "O 1s", "atom": "O5", "which_is": "surface O bonded to Si, and to Si of the species", "atoms_like_it_with_itself": 1, "bond_lengths_ang": {"Si": [1.6], "species Si": [1.64]}, "height_over_the_clean_face's_outermost_heavy_atom_ang": -0.4, "binding_energy_eV": {"r²SCAN": 537.83, "HSE06": 537.8, "PBEsol": 537.82}, "shifts": [{"from": "the substrate's own line", "eV": {"r²SCAN": -0.37, "HSE06": -0.37, "PBEsol": -0.34}, "initial-state_part_in_r²SCAN_eV": -0.39, "final-state_part_in_r²SCAN_eV": 0.02}], "in_r²SCAN": {"bader_charge_without_and_with_the_hole_e": [-1.63, -0.9], "correction_for_the_hole's_images_already_included_eV": 2.33}}], "agreement_of_the_functionals": {"shifts_whose_sign_they_agree_on": 4, "shifts_whose_sign_they_disagree_on": 0, "other_shifts_within_0.1_eV_of_zero_in_one_or_more": 3, "their_mean_span": "0.08 eV, or 15% of the shifts' mean size"}, "clean_face's_top_atoms'_binding_energies_in_r²SCAN_eV": ["O bonded to H and Si, 0.0 Å deep: 537.80", "O bonded to H and Si, 0.4 Å deep: 538.92", "Si bonded to 4 O, 1.7 Å deep: 108.88", "O bonded to 2 Si, 2.8 Å deep: 538.15"], "structure": {"about": "In Å, with z along the outward normal. The atoms with lines are numbered, and the rest of the species and the slab's nearest atoms follow.", "cell_ang": [[12.048, 0.0, 0.0], [-0.184, 12.041, 0.0], [0.0, 0.0, 23.0]], "atoms": ["Si1 0.00 0.00 0.00", "O2 0.74 1.32 -0.69", "C3 2.04 1.23 -1.30", "C4 -1.42 0.67 0.96", "O5 -0.53 -0.99 -1.20", "H -1.89 -0.11 1.56", "H -2.21 1.07 0.31", "H -1.10 1.47 1.63", "C 1.22 -0.97 0.99", "H 0.73 -1.81 1.48", "H 1.70 -0.36 1.76", "H 2.01 -1.39 0.35", "H 2.33 2.22 -1.63", "H 2.01 0.56 -2.17", "H 2.77 0.86 -0.59", "Si -1.48 -1.13 -2.48", "H -0.09 2.73 -0.98", "H -2.51 3.15 -1.03", "H -4.26 1.90 -0.91", "O -4.51 0.96 -0.79", "O -1.26 -2.64 -3.08", "O 2.18 0.08 -4.74", "O -1.07 0.00 -3.56", "O -0.73 3.48 -1.09", "O -3.03 -0.85 -2.11", "O 1.95 2.74 -4.33", "O -3.43 3.29 -1.32", "Si 1.54 1.48 -5.30", "Si 2.25 -1.56 -4.82", "O 3.19 -2.25 -3.68", "Si -4.41 0.04 -2.08", "Si 1.42 4.28 -4.21", "O 2.21 5.34 -3.24"]}, "run_times": ["the ground state of a slab in VASP, in PBEsol and then r²SCAN and then HSE06, with its answer to a field (114 atoms): 600 s on 16 vCPUs (Intel Xeon).", "a core hole of a slab in VASP, in PBEsol and then r²SCAN and then HSE06, 5 runs (114 atoms): 463 to 754 s each on 16 vCPUs (AMD EPYC)."]}